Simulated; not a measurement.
{"formula": "CaLa2Pt9", "space_group": "R-3m", "property": "relaxed structure and formation energy", "method": {"name": "r²SCAN", "program": "our DFT code", "known_error": "On alloys and other crystals with few anions or none in our tests, it missed measured formation enthalpies by 0.05 eV per atom and volumes by 1.5% on average. Its competing phases and elements may have used any of our builds. Put on one zero, their energies agreed within 0.13 meV per atom in nine of ten, but about one magnetic run in fifty ended in another state."}, "notes": ["A learned potential took the relaxation's first steps, and DFT finished it. No distortion of lower symmetry was looked for, except any that an order of spins or orbitals brings, so the crystal may be unstable against one.", "The values with spin–orbit coupling rest on a further run, with no atom moved. All the others leave it out. In our tests on six compounds, our DFT code and VASP differed by 0.01 eV per atom on average in the coupling's effect on the formation energy.", "The hull is built from a list of measured and predicted phases of these elements, in the same method. Most of those were relaxed by a learned potential and then loosely by DFT, which in a few left the potential's cell as it was.", "In our tests the cohesive energies of 22 transition metals missed by 0.4 eV per atom on average, and a compound carries its elements' errors in proportion.", "The states at the Fermi level are averaged over about 0.1 eV.", "A label such as Pt1 counts that element's sites, in the structure's order.", "The formation energy is relative to fcc Ca, double hcp La and fcc Pt.", "Our list of phases has no other structure of this formula, so none was compared."], "structure": {"cell": {"a": 5.444, "c": 26.817}, "sites": [["Ca", "3a", 0, 0, 0], ["La", "6c", 0, 0, 0.1379], ["Pt", "3b", 0, 0, 0.5], ["Pt", "6c", 0, 0, 0.3324], ["Pt", "18h", 0.1651, 0.8349, 0.25]], "relaxed_in": "r²SCAN", "before_relaxation": {"source": "a calculated one from the Alexandria database", "space_group": "R-3m", "cell": {"a": 5.487, "c": 26.884}, "sites": [["Ca", "3a", 0, 0, 0], ["La", "6c", 0, 0, 0.138], ["Pt", "3b", 0, 0, 0.5], ["Pt", "6c", 0, 0, 0.3324], ["Pt", "18h", 0.1649, 0.8351, 0.2497]]}}, "values": {"formation_energy_eV_per_atom": -0.923, "energy_above_hull_meV_per_atom": 55, "cohesive_energy_eV_per_atom": 6.01, "band_gap_eV": 0.0, "states_at_fermi_level_per_eV_per_atom": 0.72, "unenhanced_sommerfeld_coefficient_mJ_per_K2_per_mol_of_atoms": 1.7, "density_g_per_cm3": 15.01, "volume_Å3_per_atom": 19.12, "magnetic_order": "none", "formation_energy_with_spin_orbit_eV_per_atom": -0.895, "band_gap_with_spin_orbit_eV": 0.0, "states_at_fermi_level_with_spin_orbit_per_eV_per_atom": 0.72, "dimensions_of_bonding": 3, "is_polar": false, "nearest_neighbours_Å": {"Pt–Pt": 2.7, "La–Pt": 3.09, "Ca–Pt": 3.14}, "neighbours": {"Ca": "18 Pt (6 at 3.14 and 12 at 3.52 Å) and 2 La at 3.70 Å", "La": "12 Pt (6 at 3.09, 3 at 3.24 and 3 at 3.39 Å), 3 La at 3.50 Å and 1 Ca at 3.70 Å", "Pt1": "6 Pt at 2.74 Å and 6 La at 3.24 Å [icosahedron]", "Pt2": "9 Pt (3 at 2.70, 3 at 2.76 and 3 at 3.14 Å) and 3 Ca at 3.14 Å", "Pt3": "7 Pt at 2.70 to 2.76 Å, 3 La (2 at 3.09 and 1 at 3.39 Å) and 2 Ca at 3.52 Å [icosahedron]"}, "lowest_mixture_of_other_formulas": [{"formula": "La2Pt7", "space_group": "R-3m", "share_of_atoms": 0.75, "formation_energy_eV_per_atom": -0.962, "structure_is_by_analogy": true}, {"formula": "CaPt2", "space_group": "Fd-3m", "share_of_atoms": 0.25, "formation_energy_eV_per_atom": -1.024, "structure_is_from": "the Materials Project"}], "energy_above_that_mixture_meV_per_atom": 55}, "notes_on_the_results": {"notes": ["No lower state came from starting with parallel or opposed spins."]}, "run_times": {"relaxation_and_ground_state": ["The learned potential PET-MAD, first guess at the structure, which DFT may not use (12 atoms): 11 s on 4 vCPUs (AMD EPYC).", "Our DFT code, r²SCAN single point, 10 runs (12 atoms): from 21 s (196 k-points, light settings) to 76 s (196 k-points, spin-polarised, light settings) on 4 vCPUs (Intel Xeon), summing to 5.7 min.", "Our DFT code, r²SCAN single point, 2 runs (12 atoms, 196 k-points, spin-polarised, light settings): 16 to 23 s each on 16 vCPUs (AMD EPYC).", "Our DFT code, r²SCAN relaxation (12 atoms, 196 k-points, 4 steps): 16 s on 16 vCPUs (Intel Xeon).", "Our DFT code, r²SCAN single point with band energies (12 atoms, 196 k-points, bands at 98 k-points): 11 s on 16 vCPUs (Intel Xeon).", "Our DFT code, r²SCAN single point with density of states (12 atoms, 108 k-points, 864-point k-mesh for the density of states): 16 s on 16 vCPUs (Intel Xeon).", "Our DFT code, r²SCAN+SOC single point with density of states (12 atoms, 108 k-points, 864-point k-mesh for the density of states): 36 s on 16 vCPUs (Intel Xeon).", "Together these used 55 vCPU-minutes."]}}